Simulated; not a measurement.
{"formula": "ScTaO4", "space_group": "P2/c", "property": "point defect", "of": {"defect": "W on Ta's site"}, "method": {"name": "DD-RSH-CAM supercell at one k-point, with the atoms relaxed from where r²SCAN left them after a search in PBEsol, and corrected for its size, with r²SCAN's changes of energy in a larger supercell of 240 atoms", "program": "VASP 6.6.1, with our DFT code for the band gap and the permittivities, and pydefect 0.10.1 for the correction", "known_error": "Seventeen donors' levels were 0.19 eV from measured ones on average, but the six deeper than 0.1 eV were 0.4 off and the worst 1.7; those tests had no larger supercell and no relaxation in the hybrid."}, "notes": ["Charges from +1 to −3 were calculated, in a supercell of 96 atoms whose images lie 11.2 Å apart. There, at one mean-value k-point, away from Γ, VASP relaxed 24 defect structures with PBEsol, and then, with r²SCAN, the best at each charge that the defect held. A relaxation stops, often at its first step in the second functional, once it is predicted to gain under 4 meV more in the first or 8 meV in the second, and that gain is counted. One that runs out of steps may have up to 50 meV left. The size correction (after Kumagai and Oba) uses a static permittivity of 19 to 28 by axis.", "VASP then relaxed the perfect cell and five of the defect's structures in DD-RSH-CAM, on the same lattice. The perfect cell's atoms moved by up to 0.03 Å, which gained 0.24 eV, and the defect's structures were given the same moves beforehand. The valence-band top is the perfect cell's highest level, moved by r²SCAN's step from its k-point to the true top. The gap of 7.08 eV is DD-RSH-CAM's by our DFT code on r²SCAN's structure, plus the 0.08 eV by which relaxing widened it at the cell's k-point. These values leave out spin–orbit coupling, which hardly changes the ground state's gap. DD-RSH-CAM's share of exact exchange falls from 100% at short range to 22% at long range, which is the inverse of the crystal's electronic permittivity, and is half way between at 0.3 Å. Where a band edge is made of d levels whose shell isn't full, DD-RSH-CAM's gap can be far too wide: by 1 to 3 eV in the monoxides from MnO to NiO (Liu et al., 2020, J. Phys.: Condens. Matter 32, 015502). In our tests it is 0.7 eV too wide in TiO₂, whose shell is empty, and in LiCoO₂, whose cobalt has no moment, it is 6.5 eV where HSE06 gives 4.2.", "Where W has a partly filled d or f shell, its levels are less sure, since its starting structures and spins are r²SCAN's, and a hybrid too can misplace such a shell.", "Only the nearest neighbours are listed, so longer bonds may be left out.", "The remaining notes are on the crystal's structure and ground state.", "In a wide-gap oxide of Ti, V, Nb, Ta, Mo or W, the gap in r²SCAN is typically 0 to 15% below the measured edge of absorption, by our tests."], "caution": "Some of these results are doubtful; see the notes after them.", "values": {"host_band_gap_eV": 7.08, "stable_charges": null, "transition_levels": [{"charges": "+1/0", "above_valence_band_eV": 4.44, "below_conduction_band_eV": 2.64}, {"charges": "0/-2", "above_valence_band_eV": null, "below_conduction_band_eV": null}, {"charges": "-2/-3", "above_valence_band_eV": 6.16, "below_conduction_band_eV": 0.92}], "capture_of_a_carrier": {"charge_before": 0, "captures": "hole", "zero_phonon_line_eV": 4.44, "relaxation_energy_eV": 1.17, "mean_phonon_energy_meV": 88, "huang_rhys_factor": 13.3, "classical_barrier_to_nonradiative_capture_eV": 2.27, "emission_peak_if_radiative_eV": 3.26, "emission_width_at_300_K_eV": 0.78}}, "structure": {"cell": {"a": 4.806, "b": 5.69, "c": 5.111, "beta": 91.41}, "sites": [["Sc", "2e", 0, 0.177, 0.25], ["Ta", "2f", 0.5, 0.6777, 0.25], ["O", "4g", 0.2358, 0.1159, 0.5944], ["O", "4g", 0.2824, 0.3932, 0.0646]], "relaxed_in": "r²SCAN", "starting_structure": "a calculated one from the Materials Project"}, "ground_state": {"method": "r²SCAN", "program": "our DFT code", "energy_above_hull_meV_per_atom": 0, "magnetic_order": "none"}, "notes_on_the_results": {"notes": ["The study in r²SCAN has these doubts. The closed shell at a charge of −1 came out unstable beside a stable open one, from whose structure it wasn't started. So a lower form or spin of it may have been missed, and its energy and levels aren't settled. The hybrid started only from its structures, so a level beside a charge of −1 isn't settled here either.", "With r²SCAN, VASP also relaxed the states that are stable or nearly so in a larger supercell, of 240 atoms whose images lie 15.4 Å apart, and corrected them likewise. That changed their energies by 0.00 eV at +1, 0.00 eV at 0, +0.04 eV at −1, +0.08 eV at −2 and +0.11 eV at −3. DD-RSH-CAM wasn't run in that cell, and its energies at those charges are given the same changes.", "As the Fermi level rises through the gap, the defect's charge seems to go from +1 to 0, then −2, then −3. (+1/0) lies 4.44 eV above the valence-band top and 2.64 eV below the conduction-band bottom. (0/−2) isn't settled, and came out 5.59 eV above the valence-band top and 1.49 eV below the conduction-band bottom. It takes more than one electron at once (negative U), and there the charge −1 lies 0.25 eV higher. (−2/−3) lies 6.16 eV above the valence-band top and 0.92 eV below the conduction-band bottom.", "Counting from the valence-band top, the study from r²SCAN's energies, in HSE06's gap of 5.8 eV, has (+1/0) at 4.10 eV; (0/−2) at 4.84 eV; (−2/−3) at 5.14 eV. That puts (+1/0) 1.70 eV, (0/−2) 0.96 eV and (−2/−3) 0.66 eV below HSE06's conduction-band bottom. Not all of that study's levels are settled.", "At a charge of +1, it has 6 O at 1.80 to 2.08 Å, where Ta had 6 O at 1.88 to 2.13 Å. At a charge of 0, with one unpaired electron and 86% of the atoms' spin on one W, it has 6 O at 1.83 to 2.10 Å, where Ta had 6 O at 1.88 to 2.13 Å. At a charge of −2, with one unpaired electron and 78% of the atoms' spin on one W, it has 6 O at 1.95 to 2.15 Å, where Ta had 6 O at 1.88 to 2.13 Å, and lies 0.3 Å off the site. At a charge of −3, it has 6 O at 2.00 to 2.20 Å, where Ta had 6 O at 1.88 to 2.13 Å, and lies 0.4 Å off the site.", "The defect's own relaxation in DD-RSH-CAM gained 0.01 eV at +1, 0.03 eV at 0, 0.06 eV at −1, 0.07 eV at −2 and 0.10 eV at −3.", "At a charge of 0 the defect can capture a hole from the valence-band top, which frees 4.44 eV. The atoms then move, by 1.7 amu^½ Å in mass-weighted distance, and give 1.17 eV to phonons, so the emission peaks at 3.26 eV. Of that relaxation, 0.36 eV is the correction for the cell's size, mostly for the ions' polarisation beyond it. The motion and its forces are only those within the cell. By the forces that set off that motion, the phonons' mean energy is 88 meV, and so the Huang–Rhys factor is 13. That makes the band 0.76 eV wide at half its height in the cold, and 0.78 eV at 300 K. The two states' parabolas cross 2.3 eV up, which is the classical barrier to capture without light. Any error in DD-RSH-CAM's gap passes into these energies. Stiff modes rule the phonons' mean energy, so the Huang–Rhys factor is a lower bound. This hybrid's light wasn't checked against measurement.", "The remaining notes are on the crystal's structure and ground state.", "Learned potentials relaxed some other structures of this formula and put them higher, and DFT didn't calculate them, so one may still be lower."]}, "run_times": {"this_property": ["Our DFT code, r²SCAN DFPT permittivity and Born charges with their ground state (12 atoms, 72 k-points, further k-points of its own for the field's response): 8 s on 16 vCPUs (AMD EPYC).", "Our DFT code, RPA@r²SCAN dielectric matrix at one q-point with its ground state (12 atoms, 4 k-points, 1,254 empty bands, 150 eV screening cutoff): 13 s on 16 vCPUs (AMD EPYC).", "Our DFT code, DD-RSH-CAM single point (12 atoms, 40 k-points): 27 s on 16 vCPUs (AMD EPYC).", "Our DFT code, DD-RSH-CAM's screened stand-in single point with band energies (12 atoms, 40 k-points, bands at 13 k-points): 79 s on 16 vCPUs (AMD EPYC).", "Our DFT code, r²SCAN single point (12 atoms, 72 k-points): 14 s on 4 vCPUs (AMD EPYC 7R43).", "Our DFT code, HSE06 single point with band energies (12 atoms, 40 k-points, bands at 13 k-points): 68 s on 16 vCPUs (AMD EPYC).", "Our DFT code, r²SCAN single point with band energies (12 atoms, 144 k-points, bands at 4 k-points): 10 s on 4 vCPUs (AMD EPYC).", "Our DFT code, r²SCAN DFPT Γ-point phonons, permittivity and Born charges with their ground state (12 atoms, 72 k-points, further k-points of its own for the field's response): 18 s on 16 vCPUs (AMD EPYC).", "pydefect, finite-size charge corrections, 35 runs: 2 to 4 s each on 4 vCPUs, summing to 84 s.", "Its runs, timed or not, include those on the perfect crystal, and the semilocal search for the defect's structures."]}}